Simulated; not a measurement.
{"formula": "SnGe2Se3", "space_group": "P3m1", "property": "orbital make-up of the electronic states", "method": {"name": "r²SCAN+rVV10, with Löwdin's projections of the states", "program": "our DFT code", "known_error": "In our tests on 61 crystals, our DFT code and VASP agreed within 0.05 eV on a centre and 1 point on a share nine times in ten, but another choice of orbitals often changes a share by 10 to 60% of itself, and typically moves a centre by 0.1 eV, or by 0.3 for an early metal's d and 0.7 for a metal's p."}, "notes": ["Our DFT code projects the states on free atoms' orbitals, made orthogonal by Löwdin's method, and our own script averages over energy, so counts and shares are approximate.", "A shell's centre is the mean energy of the middle 80% of its filled states, over all its element's atoms, and its marks are the means around their 10% and 90% points. Its count includes its share of the bonds, so a formally empty shell has one too.", "Energies are from the valence-band top, and states are counted down to −17 eV. A shell may have gaps between its marks, so its centre is a mean and needn't be a level. Weight in a distant band can pull a mark far out, and the centre too.", "The shares of the highest filled and the lowest empty state are means over any states that are degenerate with them. Those within 0.3 eV can differ, since a flatter band nearby can outweigh that state.", "The rest of the states lies in shells that aren't named, such as most elements' outer s, or in no orbital, as between the atoms.", "These states are calculated without spin–orbit coupling, which would split Se 4p and Sn 5p."], "caution": "The crystal's structure or ground state is in some doubt; see the notes after the results.", "structure": {"cell": {"a": 4.005, "c": 10.487}, "sites": [["Sn", "1a", 0, 0, 0], ["Ge", "1b", "1/3", "2/3", 0.3425], ["Ge", "1c", "2/3", "1/3", 0.659], ["Se", "1a", 0, 0, 0.5326], ["Se", "1b", "1/3", "2/3", 0.8497], ["Se", "1c", "2/3", "1/3", 0.2155]], "relaxed_in": "r²SCAN+rVV10", "starting_structure": "a calculated one from the Open Quantum Materials Database"}, "values": {"filled_shells": {"Sn 5s": {"electrons_per_atom": 1.8, "centre_eV": -6.16, "lower_mark_eV": -9.5, "upper_mark_eV": -1.0}, "Sn 5p": {"electrons_per_atom": 1.8, "centre_eV": null, "lower_mark_eV": null, "upper_mark_eV": -1.3}, "Ge 4s": {"electrons_per_atom": 1.9, "centre_eV": -7.33, "lower_mark_eV": -10.8, "upper_mark_eV": -1.3}, "Ge 4p": {"electrons_per_atom": 2.0, "centre_eV": null, "lower_mark_eV": null, "upper_mark_eV": -1.4}, "Se 4p": {"electrons_per_atom": 4.4, "centre_eV": -3.58, "lower_mark_eV": -7.4, "upper_mark_eV": -1.3}}, "shares_within_0.3_eV_of_the_valence_band_top_percent": {"Se 4p": 50, "Sn 5s": 14, "Ge 4p": 14, "Ge 4s": 12, "Sn 5p": 4, "the rest": 6}, "shares_within_0.3_eV_of_the_conduction_band_bottom_percent": {"Ge 4p": 39, "Sn 5p": 26, "Se 4p": 12, "Ge 4s": 2, "Sn 5s": 2, "the rest": 19}, "shares_of_the_highest_filled_state_percent": {"Se 4p": 55, "Sn 5s": 17, "Ge 4s": 12, "Ge 4p": 9, "Sn 5p": 3, "the rest": 6}, "shares_of_the_lowest_empty_state_percent": {"Ge 4p": 38, "Sn 5p": 25, "Se 4p": 13, "Ge 4s": 4, "Sn 5s": 2, "the rest": 18}}, "ground_state": {"method": "r²SCAN+rVV10", "program": "our DFT code", "energy_above_hull_meV_per_atom": 63, "magnetic_order": "none"}, "notes_on_the_results": {"notes": ["Part of Sn 5p lies far down, among the s bands, which pull its lower mark down to −13.0 eV, and can pull its centre too, which comes out at −4.46 eV, so neither is given as a value.", "Part of Ge 4p lies far down, among the s bands, which pull its lower mark down to −12.6 eV, and can pull its centre too, which comes out at −4.45 eV, so neither is given as a value.", "The remaining notes are on the crystal's structure and ground state.", "In r²SCAN+rVV10, a gap as narrow as this crystal's is often half the real one, or less."]}, "run_times": {"this_property": ["Our DFT code, r²SCAN+rVV10 single point with density of states (6 atoms, 243 k-points, 1,536-point k-mesh for the density of states): 18 s on 16 vCPUs (AMD EPYC)."]}}